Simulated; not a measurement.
{"formula": "Pb2CuCl6", "space_group": "P2_1/c", "property": "magnetic ground state among collinear orders", "method": {"name": "r²SCAN+U+rVV10 (U = 3 eV on Cu)", "program": "dft", "known_error": "It can choose the wrong order, or give one to a crystal that really has none, and on three antiferromagnets of divalent Cu in our tests, r²SCAN with a U made the strongest coupling 1.3 to 1.9 times the measured one. Its competing phases and elements may have used any of our builds. Put on one zero, their energies agreed within 0.13 meV per atom in nine of ten, but about one magnetic run in fifty ended in another state."}, "notes": ["The moments are spins alone, and a site's is that within a sphere whose radius is about 0.4 of its atom's shortest bond.", "A label such as Cl1 counts that element's sites, in the structure's order.", "The values with spin–orbit coupling rest on a further run, with no atom moved and the spins started along c. All the others leave it out.", "In our tests on five chlorides and bromides, the gap in r²SCAN with a U was up to 1.5 eV too narrow.", "Where Cu is beyond divalent, the gap and the moments can be false: r²SCAN with a U gave both to LaCuO₃, whose films are paramagnetic metals (Wang et al., arXiv:2504.07369, 2025)."], "caution": "Some of these results are doubtful; see the notes after them.", "values": {"magnetic_order": "ferromagnetic", "kind_of_order_is_decided_in_this_method": false, "net_moment_μB_per_formula_unit": 1.0, "magnetisation_T": 0.053, "site_moments_μB": {"Cu": 0.59, "Cl1": 0.08, "Cl3": 0.08}, "with_spin_orbit": {"sizes_of_spin_moments_μB": {"Cu": 0.59}, "net_spin_moment_μB_per_formula_unit": 1.0}, "without_it_on_the_same_k_points": {"sizes_of_spin_moments_μB": {"Cu": 0.59}, "net_spin_moment_μB_per_formula_unit": 1.0}, "list_of_orders": [{"order": "parallel spins", "energy_meV_per_magnetic_atom": 0}, {"order": "spins opposed in all of the Cu–Cu pairs at 6.26 Å and none at 6.69 Å", "energy_meV_per_magnetic_atom": 0.1}, {"order": "spins opposed in none of the Cu–Cu pairs at 6.26 Å and half at 6.69 Å", "energy_meV_per_magnetic_atom": 0.1}, {"order": "spins opposed in all of the Cu–Cu pairs at 6.26 Å and half at 6.69 Å", "energy_meV_per_magnetic_atom": 0.2}]}, "structure": {"cell": {"a": 6.26, "b": 7.762, "c": 10.894, "beta": 123.62}, "sites": [["Pb", "4e", 0.2705, 0.1074, 0.7312], ["Cu", "2a", 0, 0, 0], ["Cl", "4e", 0.1379, 0.0234, 0.2426], ["Cl", "4e", 0.2213, 0.678, 0.052], ["Cl", "4e", 0.361, 0.1526, 0.0485]], "relaxed_in": "r²SCAN+U+rVV10 (U = 3 eV on Cu)", "starting_structure": "a calculated one from the Alexandria database"}, "ground_state": {"method": "r²SCAN+U+rVV10", "program": "dft", "energy_above_hull_meV_per_atom": 12}, "notes_on_the_results": {"notes": ["By their coarse meshes of k-points, the list's energies can be several meV off.", "The lowest orders that were compared lie within 1 meV per magnetic atom of each other, so in this method the crystal would order only below about 10 K, if at all, unless other pairs of spins couple more strongly.", "The magnetic order is undecided, since the lowest states are too close to rank with confidence. One of them has opposed spins and no net moment, and the values are for another.", "This is the lowest state found from seven collinear starts. The list's distances and energies, per Cu, are from rougher runs with fewer k-points, on the structure relaxed from parallel spins. With the full k-points, and relaxed only where that promised a gain, the best other state lies 0.1 meV per Cu higher. The gap depends on the order: in r²SCAN+U+rVV10 and on the same k-points, another state, with opposed spins and no net moment, has a gap that is 0.06 eV wider. The list leaves out further states, from +0.2 up.", "The electrons with a U may settle in several states, and this is the lowest that a search found in this cell."]}}